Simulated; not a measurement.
{"formula": "Ag2Zn3", "space_group": "R-3m", "property": "optical response and colour of a metal", "method": {"name": "r²SCAN", "program": "dft", "known_error": "In our tests on 21 metals, its reflectance near 633 nm missed the measured one by 4 percentage points in the median, but by 19 to 28 in copper, TiN and AuAl₂, and in an earlier test by 38 in VN."}, "notes": ["The spectrum is that of independent particles, without local fields or spin–orbit coupling. The free electrons' damping isn't calculated, but taken as 0.1 eV. The transitions between bands are smeared by 0.1 eV, and their lifetimes, which would smooth peaks and dips, are left out.", "A reflectance is a flat surface's at normal incidence, and the colour is that of its mirror reflection in daylight. They and ε are means over polarisations. The film is free-standing and has that mean ε, and the sunlight is AM1.5G. The sphere is far smaller than the wavelength, and a value for a range is a mean over photon energy. The dip is the lowest clear local minimum from 390 to 750 nm, and its place is only rough.", "r²SCAN puts the filled d bands of Ag too high, so any transitions from them begin too low, in a true metal by some tenths of an eV.", "The lowest plasmon is taken as the first energy at which ε₁ rises through zero with an ε₂ under 2, or under 5 if that zero is sharp. The strongest peak of energy loss can lie far higher. Over 8 eV ε₁ often grazes zero, so the plasmon can be many eV wide, and another zero could have counted. Its energy hasn't been tested against measurement."], "structure": {"cell": {"a": 2.839, "c": 33.257}, "sites": [["Ag", "6c", 0, 0, 0.4006], ["Zn", "3a", 0, 0, 0], ["Zn", "6c", 0, 0, 0.1986]], "relaxed_in": "r²SCAN", "starting_structure": "a calculated one from the Alexandria database"}, "values": {"unscreened_plasma_energy_of_free_electrons_eV": 8.46, "least_unscreened_plasma_energy_over_polarisations_eV": 8.24, "polarisation_of_plasmon_and_onset": "none, as they are those of the mean ε", "lowest_plasmon_eV": 9.63, "interband_onset_eV": null, "reflectance_percent": {"450 nm": 78, "550 nm": 75, "633 nm": 79, "650 nm": 81}, "permittivity_at_633_nm": {"ε1": -22, "ε2": 13}, "dip_in_reflectance": {"wavelength_nm": 530, "reflectance_percent": 75}, "interband_ε2": {"0.5 eV": 98, "0.75 eV": 62, "1 eV": 32, "1.25 eV": 29, "1.5 eV": 16, "2 eV": 12, "3 eV": 7.8, "5 eV": 2.8}, "plasmonic_quality_−ε1/ε2_at_633_nm": 1.6, "colour_CIELAB": {"L*": 90, "a*": 2, "b*": -1, "C*": 2}, "sunlight_absorbed_by_an_opaque_piece_percent": 16, "daylight_through_a_10_nm_film_percent": 23, "width_of_hyperbolic_range_eV": 0.0, "absorption_of_a_small_sphere_in_water_um2_per_um3": {"400 to 700 nm": 10, "700 to 1350 nm": 1.5}, "mean_interband_ε2_from_800_to_2500_nm": 43}, "ground_state": {"method": "r²SCAN", "program": "dft", "energy_above_hull_meV_per_atom": 45, "magnetic_order": "none"}, "notes_on_the_results": {"notes": ["The free electrons' plasma energy is 8.46 eV (8.2 across c and 8.9 along c). With the transitions between bands, the lowest plasmon lies at 9.63 eV, where the mean ε₁ rises through zero and ε₂, with the free electrons' part, is 1.4.", "The mean ε₂ of the transitions between bands is already over 1 at 0.3 eV, the lowest energy that is looked at, so no onset is given. A clear window, in which it stays under 1 just above the plasmon, is looked for only where the plasmon lies under 5 eV.", "At 633 nm, by axis, ε is −27 + 14i across c and −11 + 11i along c. Depending on the polarisation, it reflects 84% across c and 69% along c, a contrast of 15 points.", "The absorption of a small sphere of it in water has no strong, clear peak between 0.5 and 5 eV, but rises to 180 μm² per μm³ by 5 eV. The sphere's plasmon needs ε₁ near −3.5 and a small ε₂.", "The remaining notes are on the crystal's structure and ground state.", "Another structure of this formula, one from Alexandria in space group C2/m, lies 13 meV per atom below the crystal."]}, "run_times": {"this_property": ["r²SCAN single point with independent-particle optics (5 atoms, 1,024 k-points, 63 bands, k·p interpolation between the k-points): 64 s on 4 vCPUs (Intel Xeon)."]}}